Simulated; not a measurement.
{"case": "Pt in place of Ni at the interface of NiSi₂(001) on Si(001)", "method": "The results below are calculated by density functional theory, and not measured. Each follows the name of its functional. The learned potential PET-MAD relaxed 129 starting structures. From its lowest and displacements of the best, r²SCAN in our DFT code (PAW, 500 eV, Gaussian smearing of 0.1 eV) relaxed 16 to 0.02 eV/Å on a shifted 3×3 k-mesh, and gave the listed sites' values on 6×6. The slab has a dipole correction. Its two ends are held, at the distance that PET-MAD's relaxation or else the clean cell gave, unless r²SCAN's stress across it was over 0.3 GPa and so reset that. HSE06, also in our DFT code, ran on the whole cell at r²SCAN's structures. Its value is its difference from r²SCAN on 4×4, added to r²SCAN's. Taking that on 3×3 instead moves the energies and shifts that are given by up to 0.04 eV. For 3 of HSE06's sites our DFT code warned that a state with a gap or unpaired electrons might lie lower, which wasn't pursued. Band edges are the bulk crystal's in the same functional, placed in the cell by the potential at its atoms. For the lower density, only each region's lowest site, and any undistorted rival of a distorted one, were relaxed again by r²SCAN in a wider cell, with spin where they had it and values on 3×3. The meshes leave a change of under about 0.03 eV between the densities unresolved. A site has spin only where a moment is given. Nothing has spin–orbit coupling.", "check_against_measurements": "This method failed its check against measurements: r²SCAN missed 14 segregation and partition energies at silicides and germanides by 0.46 eV (root mean square), against 0.28 eV for guessing zero, though nearly all of those rest on one study each and about half weren't at equilibrium. Its shifts at the lowest site missed 22 measured changes in the effective barrier, mostly at unknown densities of dopant, by 0.26 eV, against 0.29 eV for guessing no change, and had the right sign for only 11 of the 15 that were 0.1 eV or more. No measurement tested the segregation energy from the semiconductor's interior, which site is lowest, the barriers themselves, or any value in HSE06 or at the lower density.", "numerical_checks": "In 24 cases at contacts, r²SCAN single points in VASP came within 0.08 eV of our DFT code's for one segregation energy each and any shift, and a finer k-mesh moved those by up to 0.04 eV. A longer search found no lower site for that energy but for a form of Se in Si that only a dense sheet can take. A slab thinner by a fifth moved four dopants' energies at one contact by up to 0.07 eV from the semiconductor's interior and 0.13 eV from the metal's.", "limits": "This is one ordered interface at 0 K, with one dopant atom in each cell. It has no steps, dislocations, vacancies, clusters or second phases, which can dominate a real sample, and nothing tests whether so much of the dopant would dissolve.", "interface": "Calculated figures here are r²SCAN's, unless another method is named. NiSi₂ (fluorite type, space group Fm-3m, with a = 5.39 Å before straining) is laid with its (001) face on Si(001), and its [1 0 0] direction along the semiconductor's [1 0 0]. The semiconductor has r²SCAN's own lattice, and the contact is strained to fit it, by +1.1% both along that direction and across it. The Si ends in a plane of 4 Si, with 2 bonds between those atoms. The next plane has 4 Ni, and the one over it 8 Si. The bonds from the semiconductor to the contact, up to 1.2 times the sum of the covalent radii, are 12 Si–Ni of 2.35 to 2.36 Å and 4 Si–Si of 2.52 Å. Each Ni atom at the interface has seven Si neighbours. The slab has 30 Å of the semiconductor under 16 Å of the contact. The contact's far face is held on the strained crystal's sites, and is bare. Hydrogen closes every bond of the semiconductor's far face. The learned potential PET-MAD searched over where each crystal ends and how the two lie, with single atoms of Ni and Si added or removed, and r²SCAN relaxed 7 of its lowest structures. The lowest of those was taken. Short anneals with that potential then found no lower arrangement of the same atoms. The search may have missed a lower structure, and kept only abrupt ones, so any mixing or further reaction of the two crystals is left out. The structure wasn't compared with a measured one.", "definitions": "The segregation energy is that of the cell with Pt on the lowest site found at the interface, less that with it on the lowest found in one side's interior, both in place of Ni. It is negative where the dopant prefers the interface, which reaches from about 3.8 Å under the boundary to 3.8 Å over it. The boundary is the height at which Si, below, meets NiSi₂. The energies in sites count from that lowest site at the interface. Every cell is neutral and has one dopant, so in an interior too the dopants form a sheet. Its carriers can pass to the other side, 1 to 2 nm away, so that reference isn't a bulk crystal's at a set Fermi level. The shift is the doped cell's barrier for electrons less the clean cell's, from the electrostatic potential at the deep atoms of each side, so that it includes any band bending in the first 1 to 2 nm. The barrier for holes changes by as much the other way. A barrier lies between the Fermi level and a band edge of bulk Si, and is negative where the Fermi level is in that band. Pt was also tried in place of Si or as an interstitial, with DFT only where the potential put that near the lowest. Sites that replace different atoms are compared at the chemical potentials that the crystals Si and NiSi₂ set.", "warnings": ["Some of these results are doubtful; see the notes after them."], "dopant_density_in_1e14_per_cm2": 1.69, "segregation_energy_eV": {"from the interior of NiSi₂": {"r2SCAN": -0.13, "HSE06": -0.02}}, "electron_barrier_shift_eV": {"r2SCAN": -0.04, "HSE06": -0.05}, "lowest_site_at_the_interface": {"relaxed_in": "r2SCAN", "place": "the first atomic layer of NiSi₂", "sort": "in place of Ni", "height_over_the_boundary_A": 0.6, "neighbours": "7 Si at 2.38 to 2.48 Å", "replaces_atom": 101}, "barriers_eV": {"r2SCAN": {"clean": {"for electrons": 0.22, "for holes": 0.56}, "doped": {"for electrons": 0.18, "for holes": 0.6}}, "HSE06": {"clean": {"for electrons": 0.33, "for holes": 0.82}, "doped": {"for electrons": 0.28, "for holes": 0.87}}}, "at_a_lower_density_in_r2SCAN": {"dopant_density_in_1e14_per_cm2": 0.84, "segregation_energy_eV": {"from the interior of NiSi₂": -0.11}, "electron_barrier_shift_eV": -0.03, "neighbours_at_the_interface": "7 Si at 2.38 to 2.47 Å"}, "over_all_sorts_of_site_in_r2SCAN": {"lowest_sort": {"at the interface": "in place of Ni", "inside Si": "in place of Si", "inside NiSi₂": "in place of Ni"}, "segregation_energy_eV": {"from the interior of Si": -1.35, "from the interior of NiSi₂": -0.13}, "electron_barrier_shift_eV": -0.04}, "sites": [{"relaxed_in": "r2SCAN", "place": "the interior of Si", "sort": "in place of Si", "height_over_the_boundary_A": -16.7, "neighbours": "4 Si at 2.35 Å", "replaces_atom": 43, "moment_muB": {"r2SCAN": 0.6}, "counts_as_the_interface": false, "energy_eV": {"r2SCAN": 1.35}, "raises_the_upper_ends_levels_against_the_lowers_by_eV": {"r2SCAN": -0.11}}, {"relaxed_in": "r2SCAN", "place": "the first atomic layer of NiSi₂", "sort": "in place of Ni", "height_over_the_boundary_A": 0.6, "neighbours": "7 Si at 2.38 to 2.48 Å", "replaces_atom": 101, "counts_as_the_interface": true, "energy_eV": {"r2SCAN": 0.0, "HSE06": 0.0}, "electron_barrier_shift_eV": {"r2SCAN": -0.04, "HSE06": -0.05}}, {"relaxed_in": "r2SCAN", "place": "the third atomic layer of NiSi₂", "sort": "in place of Ni", "height_over_the_boundary_A": 3.2, "neighbours": "8 Si at 2.43 to 2.55 Å", "replaces_atom": 104, "counts_as_the_interface": true, "energy_eV": {"r2SCAN": 0.04}, "electron_barrier_shift_eV": {"r2SCAN": 0.0}}, {"relaxed_in": "r2SCAN", "place": "the third atomic layer of NiSi₂", "sort": "in place of Ni", "height_over_the_boundary_A": 3.2, "neighbours": "8 Si at 2.43 to 2.50 Å", "replaces_atom": 111, "counts_as_the_interface": true, "energy_eV": {"r2SCAN": 0.03, "HSE06": -0.1}, "electron_barrier_shift_eV": {"r2SCAN": 0.0, "HSE06": 0.01}}, {"relaxed_in": "r2SCAN", "place": "the interior of NiSi₂", "sort": "in place of Ni", "height_over_the_boundary_A": 8.4, "neighbours": "8 Si at 2.45 to 2.46 Å", "replaces_atom": 131, "counts_as_the_interface": false, "energy_eV": {"r2SCAN": 0.13, "HSE06": 0.02}}, {"relaxed_in": "r2SCAN", "place": "the interior of NiSi₂", "sort": "in place of Si", "height_over_the_boundary_A": 9.7, "neighbours": "4 Ni at 2.54 to 2.56 Å and 6 Si at 2.56 to 2.60 Å", "replaces_atom": 132, "counts_as_the_interface": false, "energy_eV": {"r2SCAN": 0.28}}], "change_in_an_electrons_potential_energy": {"about": "In r²SCAN, with the dopant on that lowest site: the median over the other atoms in slices of 4 Å, against the deep atoms of Si.", "height_over_the_boundary_A": [-30, -26, -22, -18, -14, -10, -6, -2, 2, 6, 10, 14, 16], "eV": [0.0, 0.0, 0.0, 0.0, 0.0, 0.0, 0.0, -0.01, -0.02, 0.03, 0.04, 0.04, 0.04]}, "structures": {"about": "Cartesian positions in Å, both relaxed in r²SCAN. The doped one has the lowest site at the interface, and began from PET-MAD's relaxed structure. Atoms count from 1.", "cell": [[7.6993, 0.0, 0.0], [0.0, 7.6993, 0.0], [0.0, 0.0, 61.0305]], "boundary_z": 38.14, "held_atoms": [1, 2, 9, 10, 17, 18, 25, 26, 33, 34, 35, 36, 37, 38, 39, 40, 138, 139, 140, 150, 151, 152, 162, 163, 164, 174, 175, 176], "clean": ["Si 1.605 5.766 7.875", "Si 1.954 7.692 9.158", "Si 3.874 3.843 10.519", "Si 3.837 5.768 11.878", "Si 5.762 1.918 13.238", "Si 5.764 3.843 14.598", "Si 7.689 7.693 15.960", "Si 7.689 1.918 17.321", "Si 1.605 1.918 7.873", "Si 1.954 3.842 9.160", "Si 3.874 7.692 10.517", "Si 3.837 1.917 11.878", "Si 5.762 5.768 13.238", "Si 5.764 7.693 14.599", "Si 7.689 3.843 15.959", "Si 7.689 5.768 17.320", "Si 5.455 5.767 7.873", "Si 5.803 7.692 9.158", "Si 0.024 3.843 10.519", "Si 7.687 5.768 11.878", "Si 1.912 1.918 13.238", "Si 1.915 3.843 14.598", "Si 3.840 7.693 15.960", "Si 3.839 1.918 17.321", "Si 5.455 1.919 7.874", "Si 5.803 3.843 9.160", "Si 0.025 7.692 10.517", "Si 7.687 1.918 11.877", "Si 1.912 5.768 13.238", "Si 1.915 7.693 14.599", "Si 3.840 3.843 15.959", "Si 3.839 5.768 17.320", "H 0.132 5.765 7.675", "H 2.170 5.764 6.501", "H 2.172 1.920 6.500", "H 0.132 1.916 7.671", "H 3.982 5.768 7.669", "H 6.023 5.765 6.500", "H 3.982 1.919 7.673", "H 6.021 1.920 6.501", "Si 1.915 5.768 18.681", "Si 1.914 7.693 20.042", "Si 3.839 3.845 21.403", "Si 3.839 5.769 22.766", "Si 5.764 1.919 24.123", "Si 5.764 3.841 25.486", "Si 7.689 -0.001 26.847", "Si 7.689 1.920 28.216", "Si 1.914 5.770 29.558", "Si 1.915 7.683 30.930", "Si 3.839 3.857 32.290", "Si 1.915 1.919 18.682", "Si 1.914 3.844 20.042", "Si 3.839 7.692 21.403", "Si 3.839 1.919 22.762", "Si 5.764 5.769 24.128", "Si 5.764 7.696 25.486", "Si 7.689 3.841 26.847", "Si 7.689 5.769 28.200", "Si 1.914 1.920 29.580", "Si 1.915 3.857 30.930", "Si 3.839 7.684 32.290", "Si 5.764 5.768 18.681", "Si 5.764 7.692 20.042", "Si 7.689 3.845 21.403", "Si 7.689 5.769 22.766", "Si 1.914 1.919 24.123", "Si 1.914 3.841 25.486", "Si 3.839 -0.001 26.847", "Si 3.839 1.920 28.216", "Si 5.764 5.770 29.558", "Si 5.764 7.683 30.930", "Si 7.689 3.857 32.290", "Si 5.764 1.919 18.682", "Si 5.764 3.844 20.042", "Si 7.689 7.692 21.403", "Si 7.689 1.919 22.762", "Si 1.914 5.769 24.128", "Si 1.914 7.696 25.486", "Si 3.839 3.841 26.847", "Si 3.839 5.769 28.200", "Si 5.764 1.920 29.580", "Si 5.764 3.857 30.930", "Si 7.689 7.684 32.290", "Si 3.840 5.770 33.678", "Si 5.764 1.921 34.971", "Si 5.764 3.827 36.367", "Si 7.689 0.737 37.565", "Si 3.839 1.921 33.624", "Si 5.764 5.771 35.049", "Si 5.764 0.015 36.367", "Si 7.689 3.105 37.565", "Si 7.689 5.770 33.678", "Si 1.915 1.921 34.971", "Si 1.915 3.827 36.367", "Si 3.840 0.737 37.565", "Si 7.689 1.921 33.624", "Si 1.915 5.771 35.049", "Si 1.915 0.015 36.367", "Si 3.840 3.104 37.565", "Ni 1.915 0.035 38.733", "Si 3.840 7.684 39.985", "Si 1.915 1.921 40.026", "Ni 7.689 5.771 41.336", "Si 1.915 5.771 42.599", "Si 7.689 7.688 42.652", "Ni 5.764 3.857 43.964", "Ni 1.915 3.807 38.733", "Si 3.840 3.857 39.985", "Si 1.915 5.770 39.889", "Ni 7.689 1.921 41.373", "Si 1.915 1.921 42.646", "Si 7.689 3.854 42.652", "Ni 5.764 7.684 43.964", "Ni 5.764 0.035 38.733", "Si 7.689 7.684 39.985", "Si 5.764 1.921 40.026", "Ni 3.840 5.771 41.336", "Si 5.764 5.771 42.599", "Si 3.840 7.688 42.652", "Ni 1.915 3.857 43.964", "Ni 5.764 3.807 38.733", "Si 7.689 3.857 39.985", "Si 5.765 5.770 39.889", "Ni 3.840 1.921 41.373", "Si 5.764 1.921 42.646", "Si 3.840 3.854 42.652", "Ni 1.915 7.684 43.964", "Si 7.689 3.852 45.272", "Si 5.765 5.771 45.273", "Ni 3.840 1.921 46.573", "Si 5.765 1.921 47.893", "Si 3.840 3.845 47.899", "Ni 1.915 -0.001 49.179", "Si 3.840 7.697 50.515", "Si 1.915 1.921 50.517", "Ni 7.690 5.771 51.781", "Si 1.915 5.771 53.204", "Si 7.689 7.696 53.204", "Ni 5.765 3.846 54.531", "Si 7.689 7.689 45.272", "Si 5.764 1.921 45.265", "Ni 3.840 5.771 46.588", "Si 5.765 5.771 47.899", "Si 3.840 7.696 47.899", "Ni 1.915 3.843 49.179", "Si 3.840 3.844 50.515", "Si 1.915 5.771 50.514", "Ni 7.690 1.921 51.784", "Si 1.915 1.921 53.204", "Si 7.689 3.846 53.204", "Ni 5.765 7.695 54.531", "Si 3.840 3.852 45.272", "Si 1.915 5.771 45.273", "Ni 7.689 1.921 46.573", "Si 1.915 1.921 47.893", "Si 7.689 3.845 47.899", "Ni 5.765 -0.001 49.179", "Si 7.689 7.697 50.515", "Si 5.765 1.921 50.517", "Ni 3.840 5.771 51.781", "Si 5.765 5.771 53.204", "Si 3.840 7.696 53.204", "Ni 1.915 3.846 54.531", "Si 3.840 7.689 45.272", "Si 1.915 1.921 45.265", "Ni 7.689 5.771 46.588", "Si 1.915 5.771 47.899", "Si 7.689 7.696 47.899", "Ni 5.765 3.843 49.179", "Si 7.689 3.844 50.515", "Si 5.765 5.771 50.514", "Ni 3.840 1.921 51.784", "Si 5.765 1.921 53.204", "Si 3.840 3.846 53.204", "Ni 1.915 7.695 54.531"], "doped": ["Si 1.605 5.766 7.746", "Si 1.954 7.692 9.029", "Si 3.874 3.845 10.392", "Si 3.837 5.771 11.752", "Si 5.762 1.923 13.113", "Si 5.765 3.848 14.475", "Si 7.689 7.700 15.838", "Si 7.689 1.927 17.200", "Si 1.605 1.918 7.744", "Si 1.954 3.842 9.031", "Si 3.874 7.695 10.390", "Si 3.837 1.920 11.752", "Si 5.762 5.773 13.113", "Si 5.764 7.698 14.476", "Si 7.689 3.851 15.838", "Si 7.689 5.776 17.200", "Si 5.455 5.767 7.744", "Si 5.803 7.692 9.029", "Si 0.025 3.845 10.391", "Si 7.687 5.771 11.752", "Si 1.912 1.923 13.113", "Si 1.915 3.848 14.475", "Si 3.840 7.701 15.838", "Si 3.839 1.927 17.200", "Si 5.455 1.919 7.746", "Si 5.803 3.843 9.032", "Si 0.025 7.695 10.390", "Si 7.687 1.921 11.751", "Si 1.912 5.773 13.114", "Si 1.915 7.698 14.476", "Si 3.840 3.850 15.837", "Si 3.839 5.776 17.199", "H 0.132 5.765 7.546", "H 2.170 5.764 6.372", "H 2.172 1.920 6.371", "H 0.132 1.916 7.542", "H 3.982 5.768 7.540", "H 6.023 5.765 6.372", "H 3.982 1.919 7.544", "H 6.021 1.920 6.372", "Si 1.914 5.778 18.562", "Si 1.914 7.703 19.925", "Si 3.839 3.857 21.287", "Si 3.839 5.782 22.651", "Si 5.764 1.935 24.010", "Si 5.763 3.858 25.375", "Si 7.688 0.017 26.735", "Si 7.688 1.938 28.106", "Si 1.914 5.792 29.451", "Si 1.915 7.706 30.826", "Si 3.842 3.879 32.180", "Si 1.914 1.928 18.563", "Si 1.914 3.855 19.924", "Si 3.839 7.705 21.287", "Si 3.839 1.933 22.648", "Si 5.764 5.784 24.014", "Si 5.763 7.712 25.373", "Si 7.688 3.860 26.737", "Si 7.689 5.790 28.091", "Si 1.914 1.940 29.471", "Si 1.915 3.877 30.821", "Si 3.840 7.710 32.190", "Si 5.764 5.778 18.562", "Si 5.764 7.703 19.925", "Si 7.689 3.857 21.287", "Si 7.688 5.782 22.651", "Si 1.914 1.936 24.009", "Si 1.914 3.858 25.375", "Si 3.838 0.017 26.735", "Si 3.839 1.938 28.105", "Si 5.764 5.795 29.450", "Si 5.765 7.707 30.827", "Si 7.687 3.879 32.180", "Si 5.764 1.929 18.563", "Si 5.764 3.855 19.924", "Si 7.689 7.705 21.287", "Si 7.688 1.933 22.648", "Si 1.914 5.784 24.014", "Si 1.914 7.713 25.373", "Si 3.839 3.860 26.737", "Si 3.839 5.790 28.091", "Si 5.764 1.940 29.471", "Si 5.765 3.880 30.817", "Si 7.691 7.710 32.190", "Si 3.841 5.790 33.571", "Si 5.768 1.950 34.878", "Si 5.769 3.853 36.283", "Si 7.651 0.793 37.436", "Si 3.845 1.950 33.524", "Si 5.767 5.779 34.941", "Si 5.769 0.021 36.255", "Si 7.690 3.149 37.484", "Si 7.693 5.790 33.571", "Si 1.918 1.978 34.867", "Si 1.920 3.864 36.292", "Si 3.887 0.793 37.434", "Si 7.689 1.951 33.524", "Si 1.917 5.792 34.946", "Si 1.918 0.058 36.225", "Si 3.849 3.149 37.484", "Pt 1.920 -0.008 38.708", "Si 3.951 7.668 40.010", "Si 1.920 2.003 40.051", "Ni 7.669 5.738 41.324", "Si 1.920 5.758 42.583", "Si 7.691 7.680 42.625", "Ni 5.770 3.842 43.994", "Ni 1.921 3.806 38.671", "Si 3.859 3.847 39.931", "Si 1.920 5.659 39.954", "Ni 7.675 1.928 41.342", "Si 1.920 1.916 42.622", "Si 7.674 3.840 42.653", "Ni 5.769 7.682 43.942", "Ni 5.769 0.064 38.651", "Si 7.589 7.668 40.009", "Si 5.769 1.946 39.963", "Ni 3.871 5.737 41.325", "Si 5.770 5.742 42.614", "Si 3.848 7.680 42.625", "Ni 1.919 3.848 43.945", "Ni 5.770 3.834 38.663", "Si 7.682 3.847 39.931", "Si 5.770 5.779 39.830", "Ni 3.863 1.927 41.342", "Si 5.770 1.929 42.639", "Si 3.865 3.840 42.653", "Ni 1.919 7.679 43.933", "Si 7.700 3.843 45.272", "Si 5.768 5.769 45.269", "Ni 3.837 1.910 46.568", "Si 5.767 1.915 47.885", "Si 3.840 3.841 47.888", "Ni 1.917 -0.006 49.183", "Si 3.842 7.695 50.513", "Si 1.916 1.919 50.514", "Ni 7.689 5.768 51.780", "Si 1.915 5.771 53.204", "Si 7.689 7.696 53.204", "Ni 5.765 3.846 54.531", "Si 7.696 7.685 45.256", "Si 5.768 1.906 45.267", "Ni 3.838 5.771 46.577", "Si 5.767 5.769 47.889", "Si 3.838 7.690 47.896", "Ni 1.917 3.841 49.173", "Si 3.842 3.843 50.510", "Si 1.916 5.766 50.513", "Ni 7.689 1.921 51.783", "Si 1.915 1.921 53.204", "Si 7.689 3.846 53.204", "Ni 5.765 7.695 54.531", "Si 3.837 3.843 45.272", "Si 1.918 5.766 45.257", "Ni 7.699 1.910 46.569", "Si 1.918 1.913 47.894", "Si 7.694 3.841 47.888", "Ni 5.766 -0.005 49.173", "Si 7.690 7.695 50.513", "Si 5.765 1.919 50.512", "Ni 3.842 5.768 51.780", "Si 5.765 5.771 53.204", "Si 3.840 7.696 53.204", "Ni 1.915 3.846 54.531", "Si 3.842 7.685 45.256", "Si 1.918 1.911 45.251", "Ni 7.697 5.771 46.578", "Si 1.918 5.770 47.895", "Si 7.695 7.690 47.896", "Ni 5.766 3.840 49.167", "Si 7.690 3.843 50.510", "Si 5.765 5.767 50.510", "Ni 3.842 1.921 51.783", "Si 5.765 1.921 53.204", "Si 3.840 3.846 53.204", "Ni 1.915 7.695 54.531"]}, "notes_on_the_results": {"warnings": ["HSE06 puts another of the sites 0.10 eV under r²SCAN's lowest, which the main values keep."]}, "run_times": ["r²SCAN relaxation in our DFT code, 20 runs (176 to 352 atoms): 197 to 641 s each on 16 vCPUs (AMD EPYC).", "search of the dopant's sites with the learned potential PET-MAD (176 atoms): 697 s on 16 vCPUs (AMD EPYC).", "r²SCAN single point in our DFT code, 18 runs (2 to 352 atoms): 3 to 947 s each on 16 vCPUs (AMD EPYC, Intel Xeon).", "run in our DFT code that needed a larger machine (176 atoms): 455 s on 16 vCPUs (AMD EPYC).", "r²SCAN relaxation in our DFT code (176 atoms): 317 s on 32 vCPUs (AMD EPYC).", "run in our DFT code that needed a larger machine (176 atoms): 1,013 s on 32 vCPUs (AMD EPYC).", "r²SCAN single point in our DFT code (176 atoms): 1,379 s on 60 vCPUs (Intel Xeon).", "HSE06 single point in our DFT code, 4 runs (176 atoms): 624 to 759 s each on 60 vCPUs (Intel Xeon).", "HSE06 single point in our DFT code, 4 runs (176 atoms): 344 to 405 s each on 32 vCPUs (AMD EPYC).", "r²SCAN single point in our DFT code, 2 runs (352 atoms): 370 to 405 s each on 32 vCPUs (AMD EPYC).", "r²SCAN band edges of a bulk crystal in our DFT code, 2 runs (2 atoms): 5 s each on 16 vCPUs (AMD EPYC).", "HSE06 band edges of a bulk crystal in our DFT code (2 atoms): 7 s on 16 vCPUs (AMD EPYC)."]}